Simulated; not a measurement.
{"property": "core-level binding energies and their shifts (XPS)", "surface": "amorphous Al₂O₃ with 7.2 F per nm²", "species": "iPrOH (isopropanol), adsorbed whole. Its O is bonded to 1 Al of the surface.", "structure_from": "r²SCAN+rVV10 in our DFT code relaxed it, after a search with a learned potential. It's the lowest structure found in which the adsorbate stays whole, and its reactions, which may lead lower, weren't searched for. In that functional it lies at -1.76 eV from the clean slab and the free adsorbate.", "series": ["Core levels after adsorption of water and the alcohols, ROH, on amorphous Al₂O₃ with 7.2 F per nm², changing the group R"], "slab": "The slab was cut from a glass that the learned potential PET-MAD-S 1.6 quenched from the melt, and that r²SCAN+rVV10 relaxed to zero stress. Its lower part is held, and carries three split water molecules. That potential placed the water, and annealed the slab, and r²SCAN+rVV10 then chose among several forms. The top's F atoms took the places of the hydroxyls from four split water molecules. Here its cell has 36 Al, 54 O, 8 F, 14 H and 3 C in all, on 1.11 nm², which makes 0.90 of the added species per nm². This is one patch of 1.1 nm² of one glass, whose sites differ from each other and from other patches'. The clean face is metastable, as a rearranged form of a slab of 103 atoms lies about 1.2 eV lower in r²SCAN+rVV10.", "definition": "A binding energy is the energy that takes one electron out of that atom's core shell, with the other electrons relaxed and the nuclei held, as in the main line of an X-ray photoelectron spectrum (XPS). It counts from the clean face's vacuum level, with the substrate's own lines held where they are on the clean face, as spectra are aligned in practice. A measured spectrum counts from the sample's Fermi level, and so lies several eV lower, so it's the distances between the lines here, the substrate's included, that compare with one. A shift is this line less the other, so that a positive one is a higher binding energy. Its initial-state part is the change in the depth of the shell's Kohn–Sham level without a hole, and its final-state part is the rest, which is negative where the hole is better screened. Satellites, multiplets and vibrations are left out.", "method": "Plane-wave PAW DFT in VASP 6.6.1, in r²SCAN, HSE06 and PBEsol, all on that one structure, with a cutoff of 450 eV, real-space projectors, Gaussian smearing of 0.05 eV, the Γ point, and the Coulomb kernel cut off across the vacuum. The PAW files are Al_GW, O, F, H and C. Each energy is the difference of two self-consistent total energies, with and without the hole (ΔSCF). The hole is spherical and has no spin, and the rest of the core is frozen. The runs have no spin. The electron leaves the slab. Our own classical correction turns the thin slab, with a hole in every cell, into a thick solid with one hole. It treats the hole as a charge in a layered dielectric (after Komsa and Pasquarello, Phys. Rev. Lett. 110, 095505, 2013), whose permittivity is the slab's own answer to a field in r²SCAN. With a hole the bands' fillings are held, with few or no empty bands, so VASP's warnings of too few bands and of their order are expected. The energy is minimised until a step gains under 3 meV, or for at most 16 steps (twice, if those still gain over 30), in PBEsol from the ground state's orbitals, and then in each other functional from the last one's. That aims at the state which grows out of the ground state, though where the hole pulls an empty level down, electrons can drift into it. Charges are Bader's, from critic2, and count the hole's own. They're only a rough guide to a shift, since a hole makes its atom's basin swell, and the border between two atoms of one element moves easily. So a species' gain of Bader electrons overstates what the hole draws from the slab, most of all where its atom is bonded to the surface. A bond here is a distance within about 0.4 Å of the sum of two covalent radii.", "scale": "The calculation gives only differences, so each functional is made to match one measured line of each element, which no shift depends on: O 1s at 539.9 eV in H2O gas (as given by Ozaki et al., 2016); C 1s at 290.84 eV in CH4 gas (as given by Wang and Chong, 2025); Al 2p3/2 at 72.7 eV from the Fermi level in aluminium (as given by Preobrajenski et al., 2021), with HSE06 made to match r²SCAN on AlCl3 gas instead. ", "known_errors": "Our lab check was on OH, water and small molecules on oxides, half of them on TiO₂. r²SCAN missed 14 measured shifts between two lines of one element in one sample by 0.30 eV on average, or 11% of their mean size (HSE06 by 0.31 eV and PBEsol by 0.29 eV), and by 1.1 at most, and had the right sign in 14 of the 14 of 0.2 eV or more. It missed 4 distances between lines of unlike elements by 0.34 eV on average, or 0.16% (HSE06 by 0.26 eV and PBEsol by 0.53 eV), and by 0.5 at most. That met our own marks. It had no case like this one, with such a species on this sort of substrate, so these values' errors may be larger. The scale of Al is set in a metallic crystal, and carries over to other materials less well. On such scales r²SCAN's binding energies of gases were off from measurements by -0.1 to +0.1 eV for Sn, -1.2 to -0.3 eV for Ti, -1.1 to -0.3 eV for Cr, +0.3 to +0.4 eV for Fe and +0.2 to +0.9 eV for Co (at most 0.3%), and no other element was tested. A distance between such a line and another element's has that error too, and shifts between like compounds should be surer. On the molecules by which we chose the PAW files, r²SCAN's shifts differed on average from those of all-electron PySCF, whose whole core relaxes, by 0.03 eV for O (2%; 8 molecules; 0.05 eV in the final-state part alone), 0.05 eV for C (1%; 10 molecules; 0.03 eV in the final-state part alone) and 0.15 eV for Al (6%; 6 molecules; 0.09 eV in the final-state part alone). In tests on a few insulators and semiconductors, a line moved by 0.03 eV on average and 0.16 at most with the holes twice as far apart, at the same coverage (21 holes, in PBEsol); by 0.03 eV on average and 0.10 at most with a thicker slab (9 holes, in PBEsol); by 0.01 eV on average and 0.08 at most with a finer k-mesh (15 holes, in PBEsol); by 0.03 eV on average and 0.13 at most with a cutoff of 600 eV and exact projectors (9 holes, in r²SCAN). Between our thin slabs of one compound, the distance of the substrate's own lines from each other varies by up to about 0.4 eV (0.7 in SrTiO₃). No shift of a surface species from a free molecule was checked against measurements, and such a one also has the error of the face's vacuum level. The lines are for this coverage, and include the field of the species in the other cells. In three PBEsol tests outside metals, a quarter of the coverage moved a line by 0.14 to 0.37 eV, or 14 to 27% of the species' change to the vacuum level. A line also depends on its structure: bonds 0.02 Å shorter moved one molecule's Hf 4f by 0.22 eV.", "substrate": {"about": "Its own lines are of a hole on one atom near the clean slab's middle, which is only 5 Å under its outermost atoms, moved by their initial-state shifts to the mean of that element's atoms there.", "binding_energy_eV": {"Al 2p3/2": {"r²SCAN": 81.18, "HSE06": 81.2, "PBEsol": 80.92}, "O 1s": {"r²SCAN": 537.72, "HSE06": 537.72, "PBEsol": 537.74}}, "standard_deviation_of_those_atoms'_levels_in_r²SCAN_eV": {"Al": 0.41, "O": 0.36}, "electronic_permittivity_in_the_slab's_middle_in_r²SCAN": 2.7, "change_of_the_vacuum_level_from_the_clean_face's_in_r²SCAN_eV": -1.16}, "lines": [{"line": "O 1s", "atom": "O1", "which_is": "O in iPrOH, bonded to H and C, and to Al of the surface", "atoms_like_it_with_itself": 1, "bond_lengths_ang": {"H": [0.97], "C": [1.49], "surface Al": [1.9]}, "height_over_the_clean_face's_outermost_heavy_atom_ang": 0.1, "binding_energy_eV": {"r²SCAN": 540.77, "HSE06": 540.79, "PBEsol": 540.75}, "shifts": [{"from": "the substrate's own line", "eV": {"r²SCAN": 3.05, "HSE06": 3.08, "PBEsol": 3.01}, "initial-state_part_in_r²SCAN_eV": 2.11, "final-state_part_in_r²SCAN_eV": 0.94}, {"from": "free iPrOH's O bonded to H and C", "eV": {"r²SCAN": 2.28, "HSE06": 2.3, "PBEsol": 2.18}, "initial-state_part_in_r²SCAN_eV": 3.4, "final-state_part_in_r²SCAN_eV": -1.12}], "in_r²SCAN": {"bader_charge_without_and_with_the_hole_e": [-1.29, null], "species'_gain_of_bader_electrons_with_the_hole": 0.1, "correction_for_the_hole's_images_already_included_eV": 3.06}}, {"line": "C 1s", "atom": "C2", "which_is": "C in iPrOH, bonded to H, O and 2 C", "atoms_like_it_with_itself": 1, "bond_lengths_ang": {"H": [1.09], "O": [1.49], "C": [1.51, 1.51]}, "height_over_the_clean_face's_outermost_heavy_atom_ang": 0.9, "binding_energy_eV": {"r²SCAN": 293.45, "HSE06": 293.56, "PBEsol": 293.41}, "shifts": [{"from": "free iPrOH's C bonded to H, O and 2 C", "eV": {"r²SCAN": 1.19, "HSE06": 1.25, "PBEsol": 1.11}, "initial-state_part_in_r²SCAN_eV": 2.01, "final-state_part_in_r²SCAN_eV": -0.82}], "in_r²SCAN": {"bader_charge_without_and_with_the_hole_e": [0.4, -0.61], "species'_gain_of_bader_electrons_with_the_hole": 0.08, "correction_for_the_hole's_images_already_included_eV": 3.15}}, {"line": "C 1s", "atom": "C3", "which_is": "C in iPrOH, bonded to 3 H and C", "atoms_like_it_with_itself": 2, "bond_lengths_ang": {"H": [1.09, 1.09, 1.09], "C": [1.51]}, "height_over_the_clean_face's_outermost_heavy_atom_ang": 1.0, "binding_energy_eV": {"r²SCAN": 291.51, "HSE06": 291.55, "PBEsol": 291.46}, "shifts": [{"from": "free iPrOH's C bonded to 3 H and C (the mean of 2 such atoms, at 290.64 eV in r²SCAN, which lie from 290.56 to 290.73)", "eV": {"r²SCAN": 0.87, "HSE06": 0.89, "PBEsol": 0.79}, "initial-state_part_in_r²SCAN_eV": 1.67, "final-state_part_in_r²SCAN_eV": -0.8}], "in_r²SCAN": {"bader_charge_without_and_with_the_hole_e": [0.03, -1.11], "species'_gain_of_bader_electrons_with_the_hole": 0.06, "correction_for_the_hole's_images_already_included_eV": 3.16}}, {"line": "Al 2p3/2", "atom": "Al4", "which_is": "surface Al bonded to F and 4 O, and to O of the species", "atoms_like_it_with_itself": 1, "bond_lengths_ang": {"F": [1.82], "O": [1.84, 1.88, 1.93, 2.12], "species O": [1.9]}, "height_over_the_clean_face's_outermost_heavy_atom_ang": -1.7, "binding_energy_eV": {"r²SCAN": 81.84, "HSE06": 81.84, "PBEsol": 81.52}, "shifts": [{"from": "the substrate's own line", "eV": {"r²SCAN": 0.66, "HSE06": 0.64, "PBEsol": 0.6}, "initial-state_part_in_r²SCAN_eV": 0.51, "final-state_part_in_r²SCAN_eV": 0.15}], "in_r²SCAN": {"bader_charge_without_and_with_the_hole_e": [2.53, 2.99], "correction_for_the_hole's_images_already_included_eV": 2.77}}], "agreement_of_the_functionals": {"shifts_whose_sign_they_agree_on": 5, "shifts_whose_sign_they_disagree_on": 0, "their_mean_span": "0.10 eV, or 6% of the shifts' mean size"}, "clean_face's_top_atoms'_binding_energies_in_r²SCAN_eV": ["Al bonded to 2 F and 2 O, 1.0 Å deep: 81.18", "Al bonded to 2 F and 2 O, 2.4 Å deep: 81.94", "O bonded to 3 Al, 2.1 Å deep: 537.58", "O bonded to 3 Al, 2.3 Å deep: 538.76", "Al bonded to 2 F and 3 O, 1.5 Å deep: 81.08", "Al bonded to F and 4 O, 2.0 Å deep: 82.10", "Al bonded to 4 O and 2 F, 2.7 Å deep: 81.97", "Al bonded to 4 O, 2.9 Å deep: 80.53", "Al bonded to 4 O, 2.7 Å deep: 81.53"], "structure": {"about": "In Å, with z along the outward normal. The atoms with lines are numbered, and the rest of the species and the slab's nearest atoms follow.", "cell_ang": [[10.363, 0.0, 0.0], [-0.074, 10.699, 0.0], [0.0, 0.0, 24.0]], "atoms": ["O1 0.00 0.00 0.00", "C2 -0.06 1.25 0.82", "C3 -1.48 1.73 0.89", "Al4 0.50 -0.12 -1.83", "C 0.57 0.95 2.15", "H -0.02 0.22 2.71", "H 1.59 0.57 2.03", "H 0.62 1.87 2.74", "H 0.55 1.96 0.25", "H -1.88 1.95 -0.10", "H -2.13 0.99 1.38", "H -1.52 2.65 1.47", "H -0.69 -0.61 0.28", "F 1.88 0.98 -1.37", "O -1.00 -1.12 -2.21", "O 1.56 -1.68 -1.83", "O -0.67 1.30 -2.43", "O 1.46 0.14 -3.71", "F 1.03 4.14 -0.45", "Al -2.00 0.20 -2.86", "F -3.71 3.50 -1.55", "Al 2.81 1.19 -2.89", "Al 2.38 -1.48 -3.51", "Al -0.53 -2.59 -3.03", "O -3.68 0.75 -2.38", "Al -0.10 2.72 -3.28", "O 0.89 -2.52 -4.12", "O 3.76 -0.34 -2.76", "O 1.69 2.75 -3.29", "Al -4.39 2.36 -2.51", "Al 2.25 -3.14 -1.09"]}, "run_times": ["the ground state of a slab in VASP, in PBEsol and then r²SCAN and then HSE06, with its answer to a field (115 atoms): 741 s on 16 vCPUs (AMD EPYC).", "a core hole of a slab in VASP, in PBEsol and then r²SCAN and then HSE06, 4 runs (115 atoms): 348 to 518 s each on 16 vCPUs (AMD EPYC, Intel Xeon)."]}